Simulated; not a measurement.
{"formula": "Pd4Cu5Au", "space_group": "P4/mmm", "property": "orbital make-up of the electronic states", "method": {"name": "r²SCAN, with Löwdin's projections of the states", "program": "our DFT code", "known_error": "In our tests on 61 crystals, our DFT code and VASP agreed within 0.05 eV on a centre and 1 point on a share nine times in ten, but another choice of orbitals often changes a share by 10 to 60% of itself, and typically moves a centre by 0.1 eV, or by 0.3 for an early metal's d and 0.7 for a metal's p."}, "notes": ["Our DFT code projects the states on free atoms' orbitals, made orthogonal by Löwdin's method, and our own script averages over energy, so counts and shares are approximate.", "A shell's centre is the mean energy of the middle 80% of its filled states, over all its element's atoms, and its marks are the means around their 10% and 90% points. Its count includes its share of the bonds, so a formally empty shell has one too.", "Energies are from the Fermi level, and states are counted down to −12 eV. A shell may have gaps between its marks, so its centre is a mean and needn't be a level. Weight in a distant band can pull a mark far out, and the centre too.", "Densities of states are of both spins, and are converged to about 5%, except beside narrow peaks and in dips. Those at the Fermi level are averaged over about 0.1 eV, so beside a steep edge they take in its tail.", "The rest of the states lies in shells that aren't named, such as most elements' outer s, or in no orbital, as between the atoms. Most metals' empty p shells aren't projected on, so their neighbours' counts and shares take in part of that weight.", "These states are calculated without spin–orbit coupling, which would split Au 5d."], "structure": {"cell": {"a": 3.016, "c": 14.793}, "sites": [["Pd", "2g", 0, 0, 0.0988], ["Pd", "2g", 0, 0, 0.2965], ["Cu", "1c", 0.5, 0.5, 0], ["Cu", "2h", 0.5, 0.5, 0.197], ["Cu", "2h", 0.5, 0.5, 0.3941], ["Au", "1b", 0, 0, 0.5]], "relaxed_in": "r²SCAN", "starting_structure": "a calculated one from the Alexandria database"}, "values": {"filled_shells": {"Pd 4d": {"electrons_per_atom": 9.5, "centre_eV": -2.51, "lower_mark_eV": -4.5, "upper_mark_eV": -0.6}, "Cu 3d": {"electrons_per_atom": 9.8, "centre_eV": -2.1, "lower_mark_eV": -3.9, "upper_mark_eV": -0.9}, "Au 5d": {"electrons_per_atom": 9.8, "centre_eV": -4.73, "lower_mark_eV": -6.3, "upper_mark_eV": -2.1}}, "states_at_the_fermi_level_per_eV_per_atom": 0.28, "mean_states_per_eV_per_atom_in_ranges_from_the_fermi_level": {"−1.5 to 0 eV": 2.09, "−0.3 to 0 eV": 0.61, "0 to 0.3 eV": 0.24, "0 to 1.5 eV": 0.24}, "shares_at_the_fermi_level_percent": {"Pd 4d": 34, "Cu 3d": 30, "Au 5d": 2, "the rest": 34}, "states_at_the_fermi_level_per_eV_per_atom_of_its_element": {"Pd 4d": 0.24, "Cu 3d": 0.17, "Au 5d": 0.052}}, "ground_state": {"method": "r²SCAN", "program": "our DFT code", "energy_above_hull_meV_per_atom": 14, "magnetic_order": "none"}, "notes_on_the_results": {"notes": ["Within 1.5 eV of the Fermi level the density of states, per eV and atom and averaged over about 0.1 eV, is highest (4.08) at −1.35 eV. It stays above half of that from −1.98 to −0.98 eV, which reaches beyond those 1.5 eV. Within 1.5 eV of the Fermi level it is lowest (0.21) at +0.70 eV."]}, "run_times": {"this_property": ["Our DFT code, r²SCAN single point with density of states (10 atoms, 432 k-points, 2,420-point k-mesh for the density of states): 21 s on 16 vCPUs (AMD EPYC)."]}}